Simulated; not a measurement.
{"formula": "Ag2SiSe3", "space_group": "P2_1/c", "property": "point defect", "of": {"defect": "Sr on Ag's site", "site": ["Ag", "4e", 0.266, 0.5412, 0.7605]}, "method": {"name": "r²SCAN supercell at one k-point, searched from several starting structures in PBEsol, corrected for its size, and set against HSE06's band edges", "program": "VASP 6.6.1, with our DFT code for the band edges and the permittivity, and pydefect 0.10.1 for the correction"}, "notes": ["Charges from +1 to −1 were calculated, in a supercell of 48 atoms whose images lie 9.8 Å apart. There, at one mean-value k-point, away from Γ, VASP relaxed eleven defect structures with PBEsol, and then, with r²SCAN, the best at each charge that the defect held. A relaxation stops, often at its first step in the second functional, once it is predicted to gain under 4 meV more in the first or 8 meV in the second, and that gain is counted. One that runs out of steps may have up to 50 meV left. The size correction (after Kumagai and Oba) uses a static permittivity of 10.3 to 12.2 by axis. Of two sites it is on the one that is lowest at a charge of +1, by 0.10 eV in PBEsol. Its other charges were started only there, and on another site its levels may differ.", "Only the nearest neighbours are listed, so longer bonds may be left out.", "The remaining notes are on the crystal's structure and ground state.", "r²SCAN puts Cu's and Ag's filled d levels too high, so such a compound's gap is typically 0.6 to 1.1 eV too narrow, and can close."], "caution": "Some of these results are doubtful; see the notes after them.", "values": {"stable_charges": null, "transition_levels": null, "formation_energy_with_fermi_level_at_valence_band_top_eV": null, "formation_energy_with_fermi_level_in_mid_gap_eV": null}, "structure": {"cell": {"a": 6.865, "b": 6.967, "c": 13.838, "beta": 117.86}, "sites": [["Ag", "4e", 0.013, 0.1344, 0.3654], ["Ag", "4e", 0.266, 0.5412, 0.7605], ["Si", "4e", 0.341, 0.6551, 0.4993], ["Se", "4e", 0.0387, 0.7473, 0.8476], ["Se", "4e", 0.3448, 0.1772, 0.0239], ["Se", "4e", 0.3874, 0.6964, 0.1523]], "relaxed_in": "r²SCAN", "starting_structure": "a guess, made by putting other elements into another crystal's structure, and relaxing or resizing it with learned potentials"}, "ground_state": {"method": "r²SCAN", "program": "our DFT code", "energy_above_hull_meV_per_atom": 18, "magnetic_order": "none"}, "notes_on_the_results": {"notes": ["The band edges are HSE06's, by our DFT code, 1.7 eV apart. Aligned by the mean electrostatic potential, HSE06's valence-band top lies 0.39 eV below r²SCAN's, and its conduction-band bottom 0.18 eV above r²SCAN's, whose gap is 1.11 eV with the supercell's settings. Unless it is said below, a deep level stays put while those edges move, so its depth changes by that edge's shift.", "The defect's levels aren't settled, since at a charge of −1 the whole cell rearranged. Started from the same rearrangement, the perfect supercell gains nothing that matters in PBEsol, so the rearrangement is the defect's own, and reaches too far for this cell.", "The study goes on without counting those runs of the defect, so none of the numbers below is settled. That leaves no calculated state at a charge of −1, though one there may be stable. It may lie far lower, so any formation energy below may be far too high, and any charge beyond those that were calculated is a guess. As the Fermi level rises through the gap, the defect's charge goes from +1 to 0. (+1/0) is shallow: no deeper state of its electron was found, and a hydrogen-like model with a calculated band mass of 0.18 free-electron masses binds it by roughly 0.02 eV.", "At a charge of +1, it has 6 Se at 2.90 to 3.49 Å and 1 Ag at 3.46 Å, where Ag had 5 Se at 2.68 to 3.53 Å and 2 Ag at 2.95 to 3.00 Å (of which 1 Ag is now 3.55 Å away), and lies 0.5 Å off the site.", "Formation energy, not settled: 0.83 eV with the Fermi level in mid-gap (−0.01 eV at the valence-band top and 1.66 eV at the conduction-band bottom), under the conditions of growth that favour the defect most, with chemical potentials, counted from the elements at 0 K, of −4.34 eV for Sr and 0.00 eV for Ag, in equilibrium with elemental Ag, solid Ag₈SiSe₆ from Alexandria, solid SiSe₂ (structure by analogy) and solid SrAg₂SiSe₄ from OQMD. Where the energy is below zero, the defect would form until it had moved the Fermi level. These energies put the crystal 18 meV per atom above its competing phases of other formulas, which is within the functional's error, so it is taken as level with them, which narrows the chemical potentials' range or fixes them.", "At a charge of −1 at least one starting structure didn't settle, or rearranged the whole cell, and is left out.", "These further numbers aren't settled. A state at a charge of −1 isn't counted, since the whole cell rearranged. If it is counted, then by r²SCAN's own states, at +1 and −1, the uncounted state at a charge of −1 misses being stable by 0.40 eV.", "The remaining notes are on the crystal's structure and ground state.", "An estimate puts this formula's other structure higher. It rests on a stored DFT result in our DFT code's r²SCAN+rVV10, shifted by a fit to the scale of our DFT code's r²SCAN. Only the shift depends on a structure that a learned potential relaxed."], "on_the_method": {"known_error": "Twenty donors' levels were 0.15 eV from measured ones on average, but the seven deeper than 0.1 eV were 0.4 off and the worst 1.4; formation energies were 0.5 eV off for Schottky and Frenkel pairs, nearly all in halides, and a like calculation of neutral oxygen vacancies was 0.8 eV off."}}, "run_times": {"this_property": ["Our DFT code, r²SCAN single point (24 atoms, 18 k-points): 22 s on 4 vCPUs (AMD EPYC).", "Our DFT code, HSE06 single point with band energies (24 atoms, 36 k-points, bands at 3 k-points): 8.3 min on 32 vCPUs (AMD EPYC).", "Our DFT code, r²SCAN single point with band energies (24 atoms, 36 k-points, bands at 4 k-points): 13 s on 16 vCPUs (AMD EPYC).", "Our DFT code, r²SCAN DFPT Γ-point phonons, permittivity and Born charges with their ground state (24 atoms, 48 k-points, further k-points of its own for the field's response): 8.9 min on 16 vCPUs (AMD EPYC).", "pydefect, finite-size charge corrections, 11 runs: 3 to 4 s each on 4 vCPUs, summing to 34 s.", "Its runs, timed or not, include those on the perfect crystal, and any on an element, but not those behind its hull of competing phases."]}}